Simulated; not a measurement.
{"film": "amorphous InGaZnO₄ of low density (4.75 g/cm³)", "defect": "one H in an oxygen vacancy", "method": "Plane-wave PAW DFT in VASP 6.6.1, with the potentials In_d, Ga_d_GW, Zn, O and H, at 450 eV, in a periodic amorphous cell of about 72 metal atoms, made self-consistent at the one k-point (¼, ¼, ¼). Each run begins with a rough one in PBEsol, which in a charged cell gives a BRMIX warning, as it starts from neutral atoms. Every run is a single point at a structure that r²SCAN relaxed in our DFT code, in a cell that a learned potential had quenched. A defect's structure is a minimum from a search about one site. It needn't be the lowest there, nor its charge the stable one. The cell has one defect for about 100 O, and a uniform background cancels any charge. Its O are matched to the perfect film's by the least movement, which also names any vacant site, and a distance from the defect is from the nearest of that site and its H. r²SCAN and LAK are meta-GGAs, and HSE06 is a screened hybrid. A shift is a core electron's binding energy, as XPS sees it, less its element's mean in the perfect cell. An initial-state shift has no hole, and is that of the depth of r²SCAN's 1s level, for the metals too. A shift with the hole comes from the cost in total energy of taking an electron from one atom's O 1s, In 3d, Ga 2p or Zn 2p shell and out of the cell, while the valence electrons relax, without spin, and the atoms and the other core electrons are held. That cost less the 1s level's depth is set against its mean over eight O, or two atoms of that metal, drawn at random from the perfect cell, and the difference is added to the initial-state shift. A defect's cell is aligned with the perfect one on the levels of the half of the atoms that lie furthest from the defect. The atoms described are any hydroxyl's O, the nearest metal to any H on metal and, where electrons are trapped, the nearby metal or pair of metals whose spheres gain most s electrons in r²SCAN. Beside an H, those must also match the metals that hold the electrons in our DFT code. If that leaves no O or no metal, the most changed one is added, which is that within 4 Å whose 1s level the defect moves most, up or down. In, Ga and Zn count as bonded to O within 2.65, 2.35 and 2.5 Å, and to H within 2.45, 2.2 and 2.25, and H to O within 1.3.", "film's_making": "The film is modelled by 8 cubic, periodic and stoichiometric cells of 168 atoms, with no surface and no hydrogen of their own. A learned potential cooled each from a melt, at 10 K/ps from 1,900 to 700 K, in a swollen box that it then released, which left it less dense, with wider voids. r²SCAN relaxed the cells to zero pressure, though a cube keeps a shear stress of about 1 GPa, and aged them: it put a vacancy (neutral, and +2) or a proton at each O, or a hydride beside each metal atom, relaxed, undid that and relaxed again, and kept any form that was over 0.04 eV lower with no O–O or metal–metal bond. A wider search can still find lower ones. A sputtered or ALD film isn't made so, and its structure may differ.", "known_errors": "An initial-state shift can have the wrong sign beside a defect: in our first 450 or so defects, r²SCAN's hole added 0.4 to 1.0 eV at a hydroxyl, and took 0.3 to 1.0 eV from a metal with trapped electrons, 0.2 ± 0.1 from a hydride's metal and 0.1 ± 0.2 from an O beside a vacancy. Beside a charged defect that was alone, with no free carriers, the shifts would be roughly 0.2 eV higher for each positive charge and lower for each negative one, which can be 100% of them, and that isn't added. The few drawn atoms leave the zero of the shifts with a hole unsure by about 0.04 eV, or 8% of a shift of 0.5 eV. In five defects' cells, a cutoff of 600 eV or four k-points moved r²SCAN's shifts by at most 0.01 eV, or 2% of their mean size. Between gases, such shifts were within about 5% of those of PySCF with all electrons, though each metal had only two or three gases. No larger cell was tried, and no second code has repeated a film.", "lab_check": "Against hydroxyls' measured O 1s shifts in eight crystalline hydroxides and oxyhydroxides, r²SCAN's were 14% (0.16 eV) off on average, mostly too small, which passes our bar of 25%. LAK's and HSE06's were 12% off. In amorphous InGaZnO₄, ZnGa₂O₄ and ZnAl₂O₄, seven separations of O 1s from a metal's line, less the same in that metal's own oxide, were 92% (0.23 eV) off in r²SCAN, which misses that bar, though the sources themselves scatter by 0.1 to 0.3 eV. The shifts of metal–metal bonds in GaSe and InSe had the right sign and were 33% too small, but are too few for a test. No shift at a vacancy or a hydride was checked.", "series": "XPS shifts: single H atoms in oxygen vacancies in amorphous InGaZnO₄ of low density (4.75 g/cm³)", "cell": {"name": "cell 7, site 130", "atoms_with_no_defect": "In24 Ga24 Zn24 O96", "side_Å": 13.74, "film's_density_g/cm³": 4.75}, "charge": "+1", "hydrogen_is": "H on metal", "metals_about_the_vacant_site_in_the_perfect_film": "In2Ga", "atoms_within_4_Å_of_the_defect_or_described_below,_by_their_numbers_in_this_cell,_xyz_in_Å": "the vacant site: 0.07 0.06 0.08; H 167: 0.00 0.00 0.00; Ga 39: -0.33 -0.91 1.38; In 20: 0.18 -0.50 -2.05; In 18: 1.04 2.10 0.02; O 120: 1.52 -1.69 1.03; O 87: -2.01 0.39 1.48; O 112: 0.73 1.52 -1.95; O 129: 2.59 1.12 1.01; Ga 45: -1.36 2.04 1.85; Zn 61: 2.18 -0.33 2.26; O 107: -1.67 -1.49 -2.09; O 119: 0.29 -0.67 3.13; O 85: -1.30 -2.44 1.50; O 158: -0.87 3.12 0.38; O 140: 0.29 2.04 2.63; O 139: 1.09 -2.42 -2.00; Ga 34: -3.74 0.33 0.75", "atoms": [{"line": "O 1s of atom 112", "is": "the most changed O within 4 Å", "neighbours_(and_how_many_O_each_metal_has)": "In at 2.08 Å (4 O), In at 2.10 Å (4 O), In at 2.17 Å (5 O)", "from_the_defect_Å": 2.58, "in_the_perfect_film": "In at 2.08 Å (5 O), In at 2.08 Å (5 O), In at 2.12 Å (5 O)", "moved_from_there_Å": 0.17, "initial-state_shift_in_r²SCAN_eV": 0.3, "of_which_the_change_from_the_perfect_film_eV": 0.5, "shift_with_the_hole_eV": {"r²SCAN": -0.11, "LAK": -0.11, "HSE06": -0.08}}, {"line": "Ga 2p of atom 39", "is": "the nearest metal to an H on metal", "neighbours": "O at 1.82, 1.87, 2.04 and 2.12 Å; H at 1.69 Å; nearest metal Zn at 2.72 Å", "from_the_defect_Å": 1.67, "in_the_perfect_film": "O at 1.81, 1.82, 1.87 and 1.89 Å; nearest metal Zn at 2.87 Å", "moved_from_there_Å": 0.55, "initial-state_shift_in_r²SCAN_eV": 0.18, "of_which_the_change_from_the_perfect_film_eV": 0.21, "shift_with_the_hole_eV": {"r²SCAN": -0.1, "LAK": -0.04, "HSE06": -0.14}}], "other_atoms_within_4_Å": {"columns": "the atom (and its neighbours), its distance from the defect in Å, its initial-state shift in r²SCAN, and the change in that from the perfect film, in eV", "rows": ["In 20 (4 O and 1 H, was 5 O) 2.12 0.18 0.50", "In 18 (4 O and 1 H, was 5 O) 2.26 0.41 0.61", "O 120 (Ga2Zn, was GaZn2) 2.46 -0.57 0.27", "O 87 (Ga3) 2.52 0.31 -0.44", "O 129 (In2Zn) 2.88 -0.16 0.42", "Ga 45 (4 O) 3.02 0.27 -0.13", "Zn 61 (4 O) 3.06 -0.41 0.23", "O 107 (In2Ga) 3.06 -0.14 0.17", "O 119 (InGaZn) 3.14 -0.43 -0.44", "O 85 (InGaZn) 3.15 -0.05 -0.24", "O 158 (In2GaZn) 3.21 0.41 0.11", "O 140 (InGaZn) 3.23 0.08 -0.13", "O 139 (In2Ga) 3.32 -0.35 0.12", "Ga 34 (4 O) 3.83 0.06 -0.09"]}, "initial-state_shifts_in_r²SCAN_of_the_cell's_95_O": {"mean_change_from_the_perfect_film_of_the_10_within_4_Å_eV": 0.03, "greatest_eV": {"here": 0.82, "at_the_same_sites_in_the_perfect_film": 0.76}, "number_over_+0.8_eV": {"here": 1, "at_the_same_sites_in_the_perfect_film": 0}}, "rough_addition_to_the_shifts_beside_the_defect_if_it_were_alone,_with_no_background_or_free_carriers,_as_a_point_charge_in_the_film's_calculated_static_permittivity_eV": 0.3, "mean_seconds_for_one_hole_on_16_vCPUs,_with_the_last_two_starting_from_r²SCAN's_orbitals": {"the start in PBEsol": 586, "r²SCAN": 1158, "LAK": 1236, "HSE06": 4776}, "run_times": ["r²SCAN ground state, with core levels and field gradients, in VASP, 2 runs (168 atoms): 837 to 931 s each on 16 vCPUs (AMD EPYC).", "single points with a core hole in r²SCAN, then LAK, then HSE06, in VASP, 2 runs (168 atoms): 5,053 to 10,465 s each on 16 vCPUs (AMD EPYC, Intel Xeon).", "LAK ground state, with core levels and field gradients, in VASP (168 atoms): 728 s on 16 vCPUs (Intel Xeon).", "HSE06 ground state, with core levels and field gradients, in VASP (168 atoms): 2,940 s on 16 vCPUs (Intel Xeon)."]}